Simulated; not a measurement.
{"formula": "MnGeO", "space_group": "Imm2", "property": "altermagnetism and spin splitting", "method": {"name": "r²SCAN", "program": "dft", "known_error": "Its classing of a given order agreed with a second analysis for all 137 antiferromagnets in our tests, so it is as sure as the calculated order and structure."}, "notes": ["These values belong to the calculated collinear order, which may well not be the real one, and another order would have others.", "The remaining notes are on the crystal's structure and ground state.", "Without a U, r²SCAN can turn an insulating oxide or halide with moments into a metal.", "r²SCAN can give a metal moments that are too large, or that the real one lacks, and can choose the wrong order.", "r²SCAN's large moments on Mn made several metals' volumes over 5% too large in our tests."], "caution": "The crystal's structure or ground state is in some doubt; see the notes after the results.", "values": {"is_altermagnet": false, "largest_spin_moment_within_a_sphere_μB": 3.89}, "structure": {"cell": {"a": 3.402, "b": 4.097, "c": 12.266}, "sites": [["Mn", "2a", 0, 0, 0], ["Mn", "2a", 0, 0, 0.3804], ["Ge", "2b", 0, 0.5, 0.1645], ["Ge", "2b", 0, 0.5, 0.6997], ["O", "2b", 0, 0.5, 0.0008], ["O", "2b", 0, 0.5, 0.4076]], "relaxed_in": "r²SCAN", "starting_structure": "a calculated one from the Alexandria database"}, "ground_state": {"method": "r²SCAN", "program": "dft", "energy_above_hull_meV_per_atom": 281, "magnetic_order": "antiferromagnetic"}, "notes_on_the_results": {"notes": ["In the calculated order, spins are opposed in half of the Mn1–Mn2 pairs at 3.04 Å and in all of the Mn1–Mn1 pairs at 3.40 Å. An element's sites are numbered as they come in the structure. The real crystal's pattern can be another.", "It isn't an altermagnet, since a translation takes one spin's atoms to the other's, which makes the two spins' bands the same at every k-point. None of the orders that were searched is one.", "The remaining notes are on the crystal's structure and ground state.", "In its magnetic order, a distortion strains the crystal by up to 1.0% and shifts atoms by up to 0.06 Å, which is averaged out in the structure that is given."]}}